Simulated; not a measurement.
{"material": "amorphous Hf₂Sc₂O₇ on 4H-SiC", "family": "amorphous insulators on GaN and silicon carbide", "design": {"channel": "4H-SiC", "host": "Sc", "guest": "Hf", "share": 0.5, "nitrogen": 0}, "what": "one periodic stack of amorphous Hf₂Sc₂O₇ and 4H-SiC(0001), with two interfaces", "formula": "Hf18Sc18C120H24O75Si120", "method": "Quenched from the melt with the learned potential PET-MAD, and partly relaxed in r²SCAN with the channel's inner planes held. The barriers use this stack's line-up, HSE06 edges for the channel, and dielectric-dependent PBE0 edges for the vibrating glass. The channel is two mirrored halves, whose backs are capped with hydrogen and face each other across a gap.", "check_against_measurements": {"summary": "Barriers for holes were compared with 18 photoemission values from three groups, mostly of simple oxides on GaN. A change of insulator within one group's values was 0.63 eV off, against 1.03 eV for predicting no change, but among the metal oxides alone it was hardly better than predicting no change. Barriers for electrons failed the same check (1.6 eV off, no better than no change), and oxynitrides, the interface's own dipole and the other properties are unchecked.", "properties": {"barrier for holes": {"bar": "missed, with an error in a change of 0.63 eV, where 0.5 was allowed and predicting no change gives 1.03", "least_change_taken_as_resolved": "0.65 eV"}}, "failed": {"barrier for electrons": "an error in a change of 1.63 eV, against a bar of 0.50 and 1.60 for predicting no change"}}, "known_limit": "Against 12 measured cases on GaN and SiC, ten of this method's conduction edges were within about 0.8 eV, as often high as low. MgO's was about 3 eV too low, and that of an oxide of Al and Ti 1.5 eV too high. So a change in the barrier for electrons between insulators was no better than predicting none.", "caveats": ["By our own rule, a cell is partly crystallised if its cations' strongest Bragg peak is over half a perfect crystal's. Glassy ones have 0.15 to 0.4 of it, and some lie between.", "The hybrid's gaps of these glasses can miss those of real films by about 2 eV either way. Silica's is 9.9 eV against a measured 8.9 (Afanas'ev and Stesmans, 2000), and MgO's barriers on GaN are 2.3 eV for holes and 0.1 for electrons, against a measured 1.2 and 2.8 (Supardan and colleagues, 2019)."], "against_photoemission": "This very pair wasn't compared. In the check's Al₂Hf₂O₇ on 4H-SiC, the insulator's conduction edge over the channel's valence edge is 0.24 eV below one group's measured value, and the barrier for holes is 1.01 eV above one group's measured value. In the check's HfO₂ on 4H-SiC, the insulator's conduction edge over the channel's valence edge is 0.23 eV above one group's measured value, and the barrier for holes is 0.57 eV above one group's measured value. This design may miss by another amount.", "quench_ps": 13.8, "partly_crystallised": false, "strongest_bragg_peak_of_the_cations": 0.42, "barriers_ev": {"electrons": 1.156, "holes": 1.786}, "r2scan_gap_at_one_k_point_ev": 1.93, "largest_force_left_ev_angstrom": 0.115, "structure_from_learned_potential": {"lattice_angstrom": [[9.228, 5.328, 0.0], [-9.228, 5.328, 0.0], [0.0, 0.0, 43.697]], "sites_fractional": [["Si", 0.001, 0.5027, 0.6279], ["Si", 0.1658, 0.8346, 0.6265], ["Si", 0.994, 0.9961, 0.6283], ["Si", 0.16, 0.3311, 0.6299], ["Si", 0.3315, 0.6712, 0.6283], ["Si", 0.3241, 0.1639, 0.6287], ["Si", 0.497, 0.5006, 0.6191], ["Si", 0.6625, 0.8366, 0.6257], ["Si", 0.4996, 0.0027, 0.6283], ["Si", 0.666, 0.3376, 0.6292], ["Si", 0.829, 0.6649, 0.6302], ["Si", 0.8298, 0.1666, 0.6268], ["C", 0.1653, 0.6675, 0.6125], ["C", 0.3327, 0.0033, 0.6132], ["C", 0.1606, 0.166, 0.6138], ["C", 0.3286, 0.4996, 0.6141], ["C", 0.4964, 0.8351, 0.6124], ["C", 0.4953, 0.3313, 0.6138], ["C", 0.6656, 0.6673, 0.6128], ["C", 0.8317, 0.0008, 0.6124], ["C", 0.6645, 0.1705, 0.6134], ["C", 0.8326, 0.5023, 0.6142], ["C", 0.9946, 0.8302, 0.6135], ["C", 0.9989, 0.3349, 0.6133], ["Si", 0.1663, 0.6669, 0.5697], ["Si", 0.3332, 0.0006, 0.5699], ["Si", 0.1648, 0.166, 0.5702], ["Si", 0.3316, 0.4997, 0.5693], ["Si", 0.499, 0.8342, 0.5696], ["Si", 0.4991, 0.3318, 0.5693], ["Si", 0.6677, 0.6673, 0.5689], ["Si", 0.8336, 0.0007, 0.5695], ["Si", 0.6664, 0.1675, 0.5701], ["Si", 0.8339, 0.5008, 0.5704], ["Si", 0.9987, 0.8322, 0.5701], ["Si", 0.9999, 0.3334, 0.57], ["C", 0.1667, 0.5, 0.5552], ["C", 0.3333, 0.8333, 0.5552], ["C", 0.1667, 1.0, 0.5552], ["C", 0.3333, 0.3333, 0.5552], ["C", 0.5, 0.6667, 0.5552], ["C", 0.5, 0.1667, 0.5552], ["C", 0.6667, 0.5, 0.5552], ["C", 0.8333, 0.8333, 0.5552], ["C", 0.6667, 1.0, 0.5552], ["C", 0.8333, 0.3333, 0.5552], ["C", 0.0, 0.6667, 0.5552], ["C", 0.0, 0.1667, 0.5552], ["Si", 0.1667, 0.5, 0.5119], ["Si", 0.3333, 0.8333, 0.5119], ["Si", 0.1667, 1.0, 0.5119], ["Si", 0.3333, 0.3333, 0.5119], ["Si", 0.5, 0.6667, 0.5119], ["Si", 0.5, 0.1667, 0.5119], ["Si", 0.6667, 0.5, 0.5119], ["Si", 0.8333, 0.8333, 0.5119], ["Si", 0.6667, 1.0, 0.5119], ["Si", 0.8333, 0.3333, 0.5119], ["Si", 0.0, 0.6667, 0.5119], ["Si", 0.0, 0.1667, 0.5119], ["C", 0.1667, 0.6667, 0.4975], ["C", 0.3333, 0.0, 0.4975], ["C", 0.1667, 0.1667, 0.4975], ["C", 0.3333, 0.5, 0.4975], ["C", 0.5, 0.8333, 0.4975], ["C", 0.5, 0.3333, 0.4975], ["C", 0.6667, 0.6667, 0.4975], ["C", 0.8333, 0.0, 0.4975], ["C", 0.6667, 0.1667, 0.4975], ["C", 0.8333, 0.5, 0.4975], ["C", 0.0, 0.8333, 0.4975], ["C", 0.0, 0.3333, 0.4975], ["Si", 0.1667, 0.6667, 0.4543], ["Si", 0.3333, 0.0, 0.4543], ["Si", 0.1667, 0.1667, 0.4543], ["Si", 0.3333, 0.5, 0.4543], ["Si", 0.5, 0.8333, 0.4543], ["Si", 0.5, 0.3333, 0.4543], ["Si", 0.6667, 0.6667, 0.4543], ["Si", 0.8333, 0.0, 0.4543], ["Si", 0.6667, 0.1667, 0.4543], ["Si", 0.8333, 0.5, 0.4543], ["Si", 0.0, 0.8333, 0.4543], ["Si", 0.0, 0.3333, 0.4543], ["C", 1.0, 0.5, 0.44], ["C", 0.1667, 0.8333, 0.44], ["C", 0.0, 0.0, 0.44], ["C", 0.1667, 0.3333, 0.44], ["C", 0.3333, 0.6667, 0.44], ["C", 0.3333, 0.1667, 0.44], ["C", 0.5, 0.5, 0.44], ["C", 0.6667, 0.8333, 0.44], ["C", 0.5, 1.0, 0.44], ["C", 0.6667, 0.3333, 0.44], ["C", 0.8333, 0.6667, 0.44], ["C", 0.8333, 0.1667, 0.44], ["Si", 1.0, 0.5, 0.3967], ["Si", 0.1667, 0.8333, 0.3967], ["Si", 0.0, 0.0, 0.3967], ["Si", 0.1667, 0.3333, 0.3967], ["Si", 0.3333, 0.6667, 0.3967], ["Si", 0.3333, 0.1667, 0.3967], ["Si", 0.5, 0.5, 0.3967], ["Si", 0.6667, 0.8333, 0.3967], ["Si", 0.5, 1.0, 0.3967], ["Si", 0.6667, 0.3333, 0.3967], ["Si", 0.8333, 0.6667, 0.3967], ["Si", 0.8333, 0.1667, 0.3967], ["C", 0.1667, 0.6667, 0.3822], ["C", 0.3333, 0.0, 0.3822], ["C", 0.1667, 0.1667, 0.3822], ["C", 0.3333, 0.5, 0.3822], ["C", 0.5, 0.8333, 0.3822], ["C", 0.5, 0.3333, 0.3822], ["C", 0.6667, 0.6667, 0.3822], ["C", 0.8333, 0.0, 0.3822], ["C", 0.6667, 0.1667, 0.3822], ["C", 0.8333, 0.5, 0.3822], ["C", 0.0, 0.8333, 0.3822], ["C", 0.0, 0.3333, 0.3822], ["H", 0.1667, 0.6667, 0.3577], ["H", 0.3333, 0.0, 0.3577], ["H", 0.1667, 0.1667, 0.3577], ["H", 0.3333, 0.5, 0.3577], ["H", 0.5, 0.8333, 0.3577], ["H", 0.5, 0.3333, 0.3577], ["H", 0.6667, 0.6667, 0.3577], ["H", 0.8333, 0.0, 0.3577], ["H", 0.6667, 0.1667, 0.3577], ["H", 0.8333, 0.5, 0.3577], ["H", 0.0, 0.8333, 0.3577], ["H", 0.0, 0.3333, 0.3577], ["Si", 0.0011, 0.5044, 0.9991], ["Si", 0.1713, 0.8363, 0.9984], ["Si", 0.0031, 0.0039, 0.9995], ["Si", 0.1691, 0.3348, 0.9989], ["Si", 0.3342, 0.6674, 0.9987], ["Si", 0.3356, 0.1683, 0.0004], ["Si", 0.4987, 0.5006, 0.0001], ["Si", 0.6705, 0.8369, 0.0], ["Si", 0.5009, 0.0013, 0.001], ["Si", 0.6696, 0.3337, 0.0009], ["Si", 0.8341, 0.6663, 0.9988], ["Si", 0.8337, 0.1672, 0.0007], ["C", 0.1691, 0.6692, 0.0135], ["C", 0.3341, 0.0015, 0.0145], ["C", 0.1691, 0.1692, 0.0141], ["C", 0.333, 0.5013, 0.0142], ["C", 0.5015, 0.8333, 0.0139], ["C", 0.5017, 0.3351, 0.0142], ["C", 0.6679, 0.6678, 0.0134], ["C", 0.8357, 0.0015, 0.0147], ["C", 0.6676, 0.1667, 0.0152], ["C", 0.8353, 0.5026, 0.0146], ["C", 0.002, 0.8342, 0.0128], ["C", 0.0021, 0.3363, 0.0131], ["Si", 0.1671, 0.6672, 0.0571], ["Si", 0.333, 0.0, 0.0576], ["Si", 0.167, 0.1672, 0.0575], ["Si", 0.3329, 0.5002, 0.0574], ["Si", 0.5002, 0.833, 0.0574], ["Si", 0.5001, 0.3336, 0.0576], ["Si", 0.667, 0.6668, 0.0573], ["Si", 0.8336, 0.0, 0.0577], ["Si", 0.6668, 0.1666, 0.058], ["Si", 0.834, 0.5009, 0.0576], ["Si", 0.0004, 0.8332, 0.0569], ["Si", 0.0007, 0.3342, 0.0571], ["C", 0.1667, 0.5, 0.0719], ["C", 0.3333, 0.8333, 0.0719], ["C", 0.1667, 1.0, 0.0719], ["C", 0.3333, 0.3333, 0.0719], ["C", 0.5, 0.6667, 0.0719], ["C", 0.5, 0.1667, 0.0719], ["C", 0.6667, 0.5, 0.0719], ["C", 0.8333, 0.8333, 0.0719], ["C", 0.6667, 1.0, 0.0719], ["C", 0.8333, 0.3333, 0.0719], ["C", 0.0, 0.6667, 0.0719], ["C", 0.0, 0.1667, 0.0719], ["Si", 0.1667, 0.5, 0.1152], ["Si", 0.3333, 0.8333, 0.1152], ["Si", 0.1667, 1.0, 0.1152], ["Si", 0.3333, 0.3333, 0.1152], ["Si", 0.5, 0.6667, 0.1152], ["Si", 0.5, 0.1667, 0.1152], ["Si", 0.6667, 0.5, 0.1152], ["Si", 0.8333, 0.8333, 0.1152], ["Si", 0.6667, 1.0, 0.1152], ["Si", 0.8333, 0.3333, 0.1152], ["Si", 0.0, 0.6667, 0.1152], ["Si", 0.0, 0.1667, 0.1152], ["C", 0.1667, 0.6667, 0.1297], ["C", 0.3333, 0.0, 0.1297], ["C", 0.1667, 0.1667, 0.1297], ["C", 0.3333, 0.5, 0.1297], ["C", 0.5, 0.8333, 0.1297], ["C", 0.5, 0.3333, 0.1297], ["C", 0.6667, 0.6667, 0.1297], ["C", 0.8333, 0.0, 0.1297], ["C", 0.6667, 0.1667, 0.1297], ["C", 0.8333, 0.5, 0.1297], ["C", 0.0, 0.8333, 0.1297], ["C", 0.0, 0.3333, 0.1297], ["Si", 0.1667, 0.6667, 0.1729], ["Si", 0.3333, 0.0, 0.1729], ["Si", 0.1667, 0.1667, 0.1729], ["Si", 0.3333, 0.5, 0.1729], ["Si", 0.5, 0.8333, 0.1729], ["Si", 0.5, 0.3333, 0.1729], ["Si", 0.6667, 0.6667, 0.1729], ["Si", 0.8333, 0.0, 0.1729], ["Si", 0.6667, 0.1667, 0.1729], ["Si", 0.8333, 0.5, 0.1729], ["Si", 0.0, 0.8333, 0.1729], ["Si", 0.0, 0.3333, 0.1729], ["C", 1.0, 0.5, 0.1871], ["C", 0.1667, 0.8333, 0.1871], ["C", 0.0, 0.0, 0.1871], ["C", 0.1667, 0.3333, 0.1871], ["C", 0.3333, 0.6667, 0.1871], ["C", 0.3333, 0.1667, 0.1871], ["C", 0.5, 0.5, 0.1871], ["C", 0.6667, 0.8333, 0.1871], ["C", 0.5, 1.0, 0.1871], ["C", 0.6667, 0.3333, 0.1871], ["C", 0.8333, 0.6667, 0.1871], ["C", 0.8333, 0.1667, 0.1871], ["Si", 1.0, 0.5, 0.2305], ["Si", 0.1667, 0.8333, 0.2305], ["Si", 0.0, 0.0, 0.2305], ["Si", 0.1667, 0.3333, 0.2305], ["Si", 0.3333, 0.6667, 0.2305], ["Si", 0.3333, 0.1667, 0.2305], ["Si", 0.5, 0.5, 0.2305], ["Si", 0.6667, 0.8333, 0.2305], ["Si", 0.5, 1.0, 0.2305], ["Si", 0.6667, 0.3333, 0.2305], ["Si", 0.8333, 0.6667, 0.2305], ["Si", 0.8333, 0.1667, 0.2305], ["C", 0.1667, 0.6667, 0.2449], ["C", 0.3333, 0.0, 0.2449], ["C", 0.1667, 0.1667, 0.2449], ["C", 0.3333, 0.5, 0.2449], ["C", 0.5, 0.8333, 0.2449], ["C", 0.5, 0.3333, 0.2449], ["C", 0.6667, 0.6667, 0.2449], ["C", 0.8333, 0.0, 0.2449], ["C", 0.6667, 0.1667, 0.2449], ["C", 0.8333, 0.5, 0.2449], ["C", 0.0, 0.8333, 0.2449], ["C", 0.0, 0.3333, 0.2449], ["H", 0.1667, 0.6667, 0.2694], ["H", 0.3333, 0.0, 0.2694], ["H", 0.1667, 0.1667, 0.2694], ["H", 0.3333, 0.5, 0.2694], ["H", 0.5, 0.8333, 0.2694], ["H", 0.5, 0.3333, 0.2694], ["H", 0.6667, 0.6667, 0.2694], ["H", 0.8333, 0.0, 0.2694], ["H", 0.6667, 0.1667, 0.2694], ["H", 0.8333, 0.5, 0.2694], ["H", 0.0, 0.8333, 0.2694], ["H", 0.0, 0.3333, 0.2694], ["O", 0.2426, 0.2559, 0.7833], ["O", 0.6266, 0.8913, 0.8489], ["Hf", 0.7978, 0.9024, 0.8702], ["Hf", 0.1514, 0.972, 0.6961], ["O", 0.6175, 0.8388, 0.7787], ["Hf", 0.0827, 0.0273, 0.803], ["O", 0.1731, 0.3279, 0.9609], ["Sc", 0.7721, 0.6268, 0.8051], ["O", 0.3457, 0.6221, 0.7858], ["O", 0.449, 0.5493, 0.8465], ["O", 0.6243, 0.0982, 0.7417], ["Sc", 0.3591, 0.1686, 0.7513], ["O", 0.5039, 0.0951, 0.8483], ["O", 0.0088, 0.5035, 0.6658], ["O", 0.5707, 0.5753, 0.7924], ["O", 0.9994, 0.5183, 0.9614], ["O", 0.1593, 0.3367, 0.6676], ["O", 0.6243, 0.6329, 0.7151], ["O", 0.8372, 0.0347, 0.9096], ["Sc", 0.0172, 0.7928, 0.7541], ["O", 0.9338, 0.1918, 0.7297], ["O", 0.5518, 0.0935, 0.9082], ["O", 0.5631, 0.3935, 0.9164], ["O", 0.3234, 0.4628, 0.733], ["O", 0.5154, 0.836, 0.9093], ["Hf", 0.4854, 0.671, 0.7451], ["O", 0.9554, 0.0691, 0.8456], ["Hf", 0.9364, 0.3211, 0.6948], ["Hf", 0.2562, 0.4466, 0.8703], ["Sc", 0.6587, 0.0166, 0.9334], ["O", 0.0017, 0.0076, 0.9623], ["O", 0.9883, 0.6409, 0.908], ["O", 0.805, 0.6603, 0.6683], ["Hf", 0.7588, 0.0369, 0.7586], ["O", 0.1959, 0.1757, 0.7227], ["O", 0.9612, 0.1112, 0.7834], ["O", 0.3393, 0.161, 0.9004], ["Sc", 0.1845, 0.6616, 0.6967], ["Sc", 0.931, 0.2284, 0.8203], ["O", 0.701, 0.728, 0.9056], ["O", 0.8302, 0.5921, 0.7435], ["O", 0.8017, 0.3664, 0.7178], ["Sc", 0.0853, 0.8007, 0.8726], ["O", 0.3808, 0.7601, 0.7241], ["Hf", 0.8045, 0.477, 0.9321], ["Hf", 0.3507, 0.3269, 0.9315], ["O", 0.8306, 0.1698, 0.6638], ["O", 0.0903, 0.4229, 0.8425], ["Hf", 0.4984, 0.9689, 0.7096], ["Sc", 0.6135, 0.5531, 0.8768], ["Hf", 0.5605, 0.2509, 0.8824], ["Sc", 0.1497, 0.1098, 0.8732], ["Sc", 0.4173, 0.3739, 0.8123], ["O", 0.3241, 0.6697, 0.6648], ["Sc", 0.4543, 0.9032, 0.8707], ["Sc", 0.325, 0.3347, 0.6966], ["Hf", 0.6366, 0.2401, 0.8147], ["O", 0.8732, 0.3373, 0.9142], ["Sc", 0.1657, 0.6044, 0.8101], ["O", 0.3532, 0.0323, 0.7173], ["Hf", 0.6942, 0.4768, 0.7052], ["O", 0.3339, 0.6664, 0.9608], ["O", 0.4992, 0.0025, 0.9637], ["O", 0.2659, 0.8551, 0.899], ["O", 0.6692, 0.8947, 0.7216], ["O", 0.804, 0.2861, 0.8485], ["O", 0.339, 0.1698, 0.9622], ["O", 0.0817, 0.4771, 0.7257], ["O", 0.4128, 0.5108, 0.9043], ["O", 0.8306, 0.6619, 0.9603], ["O", 0.7577, 0.4596, 0.8844], ["Hf", 0.1282, 0.3103, 0.7537], ["O", 0.6822, 0.3373, 0.9642], ["O", 0.1866, 0.9863, 0.7711], ["O", 0.4982, 0.3405, 0.7194], ["O", 0.2499, 0.2792, 0.8451], ["O", 0.5095, 0.0064, 0.6651], ["O", 0.0667, 0.6536, 0.7772], ["O", 0.9602, 0.9006, 0.7219], ["O", 0.9189, 0.8265, 0.7928], ["O", 0.9909, 0.9095, 0.8936], ["O", 0.7842, 0.4385, 0.7962], ["O", 0.1514, 0.9707, 0.8418], ["O", 0.9864, 0.975, 0.6658], ["O", 0.0351, 0.3891, 0.7846], ["Hf", 0.7814, 0.8229, 0.6956], ["Sc", 0.1681, 0.6675, 0.9312], ["O", 0.666, 0.8372, 0.662], ["O", 0.1179, 0.7829, 0.717], ["O", 0.4812, 0.2411, 0.7895], ["O", 0.7527, 0.7126, 0.8465], ["O", 0.662, 0.3594, 0.6656], ["Sc", 0.9864, 0.245, 0.9303], ["Hf", 0.5102, 0.7223, 0.8171], ["Hf", 0.9151, 0.4674, 0.7588], ["O", 0.3421, 0.7381, 0.8391], ["O", 0.4822, 0.4979, 0.9626], ["O", 0.5629, 0.3716, 0.8442], ["O", 0.306, 0.1633, 0.666], ["O", 0.1622, 0.2704, 0.9028], ["Hf", 0.9537, 0.4635, 0.8729], ["O", 0.6767, 0.8417, 0.9617], ["O", 0.8293, 0.159, 0.9634], ["O", 0.152, 0.5236, 0.898], ["Sc", 0.3537, 0.0138, 0.9333], ["Sc", 0.8749, 0.8519, 0.9344], ["Sc", 0.511, 0.6805, 0.9338], ["O", 0.026, 0.636, 0.844], ["O", 0.1713, 0.8395, 0.6635], ["O", 0.1898, 0.8438, 0.9606], ["O", 0.7393, 0.1449, 0.7963]]}, "structure_after_r2scan": {"lattice_angstrom": [[9.228, 5.328, 0.0], [-9.228, 5.328, 0.0], [0.0, 0.0, 43.697]], "sites_fractional": [["Si", 0.0015, 0.5017, 0.6279], ["Si", 0.1664, 0.8336, 0.6264], ["Si", 0.9948, 0.995, 0.6282], ["Si", 0.1601, 0.3297, 0.6298], ["Si", 0.3325, 0.6702, 0.6281], ["Si", 0.3249, 0.1625, 0.6285], ["Si", 0.4979, 0.5003, 0.6189], ["Si", 0.6631, 0.8356, 0.6257], ["Si", 0.5001, 0.0014, 0.628], ["Si", 0.6659, 0.3367, 0.629], ["Si", 0.8302, 0.6638, 0.6297], ["Si", 0.8297, 0.1654, 0.6268], ["C", 0.1657, 0.6668, 0.6126], ["C", 0.3332, 0.0019, 0.6131], ["C", 0.1612, 0.165, 0.6138], ["C", 0.329, 0.4985, 0.614], ["C", 0.4973, 0.8342, 0.6123], ["C", 0.4955, 0.3306, 0.6136], ["C", 0.6663, 0.6668, 0.6126], ["C", 0.8322, 0.0001, 0.6125], ["C", 0.6647, 0.1695, 0.6134], ["C", 0.8331, 0.5009, 0.6141], ["C", 0.9957, 0.8298, 0.6134], ["C", 0.9989, 0.3337, 0.6133], ["Si", 0.1664, 0.6669, 0.5698], ["Si", 0.3333, 0.0004, 0.57], ["Si", 0.1647, 0.1657, 0.5703], ["Si", 0.3317, 0.4994, 0.5692], ["Si", 0.4991, 0.8341, 0.5696], ["Si", 0.499, 0.3318, 0.5691], ["Si", 0.6677, 0.6672, 0.5688], ["Si", 0.8337, 0.0007, 0.5696], ["Si", 0.6666, 0.1674, 0.5701], ["Si", 0.8342, 0.5005, 0.5704], ["Si", 0.9989, 0.832, 0.5701], ["Si", 0.9998, 0.333, 0.5701], ["C", 0.1667, 0.5, 0.5552], ["C", 0.3333, 0.8333, 0.5552], ["C", 0.1667, 1.0, 0.5552], ["C", 0.3333, 0.3333, 0.5552], ["C", 0.5, 0.6667, 0.5552], ["C", 0.5, 0.1667, 0.5552], ["C", 0.6667, 0.5, 0.5552], ["C", 0.8333, 0.8333, 0.5552], ["C", 0.6667, 1.0, 0.5552], ["C", 0.8333, 0.3333, 0.5552], ["C", 0.0, 0.6667, 0.5552], ["C", 0.0, 0.1667, 0.5552], ["Si", 0.1667, 0.5, 0.5119], ["Si", 0.3333, 0.8333, 0.5119], ["Si", 0.1667, 1.0, 0.5119], ["Si", 0.3333, 0.3333, 0.5119], ["Si", 0.5, 0.6667, 0.5119], ["Si", 0.5, 0.1667, 0.5119], ["Si", 0.6667, 0.5, 0.5119], ["Si", 0.8333, 0.8333, 0.5119], ["Si", 0.6667, 1.0, 0.5119], ["Si", 0.8333, 0.3333, 0.5119], ["Si", 0.0, 0.6667, 0.5119], ["Si", 0.0, 0.1667, 0.5119], ["C", 0.1667, 0.6667, 0.4975], ["C", 0.3333, 0.0, 0.4975], ["C", 0.1667, 0.1667, 0.4975], ["C", 0.3333, 0.5, 0.4975], ["C", 0.5, 0.8333, 0.4975], ["C", 0.5, 0.3333, 0.4975], ["C", 0.6667, 0.6667, 0.4975], ["C", 0.8333, 0.0, 0.4975], ["C", 0.6667, 0.1667, 0.4975], ["C", 0.8333, 0.5, 0.4975], ["C", 0.0, 0.8333, 0.4975], ["C", 0.0, 0.3333, 0.4975], ["Si", 0.1667, 0.6667, 0.4543], ["Si", 0.3333, 0.0, 0.4543], ["Si", 0.1667, 0.1667, 0.4543], ["Si", 0.3333, 0.5, 0.4543], ["Si", 0.5, 0.8333, 0.4543], ["Si", 0.5, 0.3333, 0.4543], ["Si", 0.6667, 0.6667, 0.4543], ["Si", 0.8333, 0.0, 0.4543], ["Si", 0.6667, 0.1667, 0.4543], ["Si", 0.8333, 0.5, 0.4543], ["Si", 0.0, 0.8333, 0.4543], ["Si", 0.0, 0.3333, 0.4543], ["C", 1.0, 0.5, 0.44], ["C", 0.1667, 0.8333, 0.44], ["C", 0.0, 0.0, 0.44], ["C", 0.1667, 0.3333, 0.44], ["C", 0.3333, 0.6667, 0.44], ["C", 0.3333, 0.1667, 0.44], ["C", 0.5, 0.5, 0.44], ["C", 0.6667, 0.8333, 0.44], ["C", 0.5, 1.0, 0.44], ["C", 0.6667, 0.3333, 0.44], ["C", 0.8333, 0.6667, 0.44], ["C", 0.8333, 0.1667, 0.44], ["Si", 1.0, 0.5, 0.3967], ["Si", 0.1667, 0.8333, 0.3967], ["Si", 0.0, 0.0, 0.3967], ["Si", 0.1667, 0.3333, 0.3967], ["Si", 0.3333, 0.6667, 0.3967], ["Si", 0.3333, 0.1667, 0.3967], ["Si", 0.5, 0.5, 0.3967], ["Si", 0.6667, 0.8333, 0.3967], ["Si", 0.5, 1.0, 0.3967], ["Si", 0.6667, 0.3333, 0.3967], ["Si", 0.8333, 0.6667, 0.3967], ["Si", 0.8333, 0.1667, 0.3967], ["C", 0.1667, 0.6667, 0.3822], ["C", 0.3333, 0.0, 0.3822], ["C", 0.1667, 0.1667, 0.3822], ["C", 0.3333, 0.5, 0.3822], ["C", 0.5, 0.8333, 0.3822], ["C", 0.5, 0.3333, 0.3822], ["C", 0.6667, 0.6667, 0.3822], ["C", 0.8333, 0.0, 0.3822], ["C", 0.6667, 0.1667, 0.3822], ["C", 0.8333, 0.5, 0.3822], ["C", 0.0, 0.8333, 0.3822], ["C", 0.0, 0.3333, 0.3822], ["H", 0.1667, 0.6667, 0.3577], ["H", 0.3333, 0.0, 0.3577], ["H", 0.1667, 0.1667, 0.3577], ["H", 0.3333, 0.5, 0.3577], ["H", 0.5, 0.8333, 0.3577], ["H", 0.5, 0.3333, 0.3577], ["H", 0.6667, 0.6667, 0.3577], ["H", 0.8333, 0.0, 0.3577], ["H", 0.6667, 0.1667, 0.3577], ["H", 0.8333, 0.5, 0.3577], ["H", 0.0, 0.8333, 0.3577], ["H", 0.0, 0.3333, 0.3577], ["Si", 0.0018, 0.5025, 0.9994], ["Si", 0.1713, 0.8344, 0.9984], ["Si", 0.0028, 0.0027, 0.9995], ["Si", 0.1699, 0.3326, 0.9991], ["Si", 0.3347, 0.6653, 0.9989], ["Si", 0.3359, 0.1659, 0.0006], ["Si", 0.4991, 0.4981, 0.0003], ["Si", 0.6705, 0.8346, 0.0003], ["Si", 0.5012, 0.9992, 0.0012], ["Si", 0.6701, 0.3317, 0.0008], ["Si", 0.8347, 0.6642, 0.9988], ["Si", 0.8333, 0.1649, 0.0009], ["C", 0.1695, 0.6676, 0.0135], ["C", 0.3344, 0.9996, 0.0145], ["C", 0.1694, 0.1671, 0.0142], ["C", 0.3336, 0.4995, 0.0142], ["C", 0.5017, 0.8316, 0.014], ["C", 0.5022, 0.3331, 0.0142], ["C", 0.6684, 0.6658, 0.0134], ["C", 0.8357, 0.9997, 0.0149], ["C", 0.6676, 0.1651, 0.0152], ["C", 0.8356, 0.5007, 0.0145], ["C", 0.0023, 0.8332, 0.0126], ["C", 0.0024, 0.3343, 0.013], ["Si", 0.1672, 0.6669, 0.0571], ["Si", 0.333, 0.9997, 0.0576], ["Si", 0.167, 0.1667, 0.0574], ["Si", 0.3329, 0.4998, 0.0574], ["Si", 0.5002, 0.8326, 0.0574], ["Si", 0.5002, 0.3332, 0.0575], ["Si", 0.667, 0.6664, 0.0572], ["Si", 0.8335, 0.9997, 0.0577], ["Si", 0.6668, 0.1662, 0.0579], ["Si", 0.8339, 0.5005, 0.0575], ["Si", 0.0004, 0.8329, 0.0568], ["Si", 0.0007, 0.3338, 0.0571], ["C", 0.1667, 0.5, 0.0719], ["C", 0.3333, 0.8333, 0.0719], ["C", 0.1667, 1.0, 0.0719], ["C", 0.3333, 0.3333, 0.0719], ["C", 0.5, 0.6667, 0.0719], ["C", 0.5, 0.1667, 0.0719], ["C", 0.6667, 0.5, 0.0719], ["C", 0.8333, 0.8333, 0.0719], ["C", 0.6667, 1.0, 0.0719], ["C", 0.8333, 0.3333, 0.0719], ["C", 0.0, 0.6667, 0.0719], ["C", 0.0, 0.1667, 0.0719], ["Si", 0.1667, 0.5, 0.1152], ["Si", 0.3333, 0.8333, 0.1152], ["Si", 0.1667, 1.0, 0.1152], ["Si", 0.3333, 0.3333, 0.1152], ["Si", 0.5, 0.6667, 0.1152], ["Si", 0.5, 0.1667, 0.1152], ["Si", 0.6667, 0.5, 0.1152], ["Si", 0.8333, 0.8333, 0.1152], ["Si", 0.6667, 1.0, 0.1152], ["Si", 0.8333, 0.3333, 0.1152], ["Si", 0.0, 0.6667, 0.1152], ["Si", 0.0, 0.1667, 0.1152], ["C", 0.1667, 0.6667, 0.1297], ["C", 0.3333, 0.0, 0.1297], ["C", 0.1667, 0.1667, 0.1297], ["C", 0.3333, 0.5, 0.1297], ["C", 0.5, 0.8333, 0.1297], ["C", 0.5, 0.3333, 0.1297], ["C", 0.6667, 0.6667, 0.1297], ["C", 0.8333, 0.0, 0.1297], ["C", 0.6667, 0.1667, 0.1297], ["C", 0.8333, 0.5, 0.1297], ["C", 0.0, 0.8333, 0.1297], ["C", 0.0, 0.3333, 0.1297], ["Si", 0.1667, 0.6667, 0.1729], ["Si", 0.3333, 0.0, 0.1729], ["Si", 0.1667, 0.1667, 0.1729], ["Si", 0.3333, 0.5, 0.1729], ["Si", 0.5, 0.8333, 0.1729], ["Si", 0.5, 0.3333, 0.1729], ["Si", 0.6667, 0.6667, 0.1729], ["Si", 0.8333, 0.0, 0.1729], ["Si", 0.6667, 0.1667, 0.1729], ["Si", 0.8333, 0.5, 0.1729], ["Si", 0.0, 0.8333, 0.1729], ["Si", 0.0, 0.3333, 0.1729], ["C", 1.0, 0.5, 0.1871], ["C", 0.1667, 0.8333, 0.1871], ["C", 0.0, 0.0, 0.1871], ["C", 0.1667, 0.3333, 0.1871], ["C", 0.3333, 0.6667, 0.1871], ["C", 0.3333, 0.1667, 0.1871], ["C", 0.5, 0.5, 0.1871], ["C", 0.6667, 0.8333, 0.1871], ["C", 0.5, 1.0, 0.1871], ["C", 0.6667, 0.3333, 0.1871], ["C", 0.8333, 0.6667, 0.1871], ["C", 0.8333, 0.1667, 0.1871], ["Si", 1.0, 0.5, 0.2305], ["Si", 0.1667, 0.8333, 0.2305], ["Si", 0.0, 0.0, 0.2305], ["Si", 0.1667, 0.3333, 0.2305], ["Si", 0.3333, 0.6667, 0.2305], ["Si", 0.3333, 0.1667, 0.2305], ["Si", 0.5, 0.5, 0.2305], ["Si", 0.6667, 0.8333, 0.2305], ["Si", 0.5, 1.0, 0.2305], ["Si", 0.6667, 0.3333, 0.2305], ["Si", 0.8333, 0.6667, 0.2305], ["Si", 0.8333, 0.1667, 0.2305], ["C", 0.1667, 0.6667, 0.2449], ["C", 0.3333, 0.0, 0.2449], ["C", 0.1667, 0.1667, 0.2449], ["C", 0.3333, 0.5, 0.2449], ["C", 0.5, 0.8333, 0.2449], ["C", 0.5, 0.3333, 0.2449], ["C", 0.6667, 0.6667, 0.2449], ["C", 0.8333, 0.0, 0.2449], ["C", 0.6667, 0.1667, 0.2449], ["C", 0.8333, 0.5, 0.2449], ["C", 0.0, 0.8333, 0.2449], ["C", 0.0, 0.3333, 0.2449], ["H", 0.1667, 0.6667, 0.2694], ["H", 0.3333, 0.0, 0.2694], ["H", 0.1667, 0.1667, 0.2694], ["H", 0.3333, 0.5, 0.2694], ["H", 0.5, 0.8333, 0.2694], ["H", 0.5, 0.3333, 0.2694], ["H", 0.6667, 0.6667, 0.2694], ["H", 0.8333, 0.0, 0.2694], ["H", 0.6667, 0.1667, 0.2694], ["H", 0.8333, 0.5, 0.2694], ["H", 0.0, 0.8333, 0.2694], ["H", 0.0, 0.3333, 0.2694], ["O", 0.2542, 0.2568, 0.7828], ["O", 0.6327, 0.8812, 0.8489], ["Hf", 0.8048, 0.8961, 0.8704], ["Hf", 0.1563, 0.9699, 0.6962], ["O", 0.6232, 0.8326, 0.7779], ["Hf", 0.0875, 0.02, 0.8034], ["O", 0.1755, 0.3243, 0.9611], ["Sc", 0.7853, 0.6185, 0.8075], ["O", 0.3532, 0.6141, 0.7852], ["O", 0.4585, 0.5459, 0.8469], ["O", 0.6345, 0.0969, 0.7411], ["Sc", 0.3654, 0.1668, 0.7518], ["O", 0.5116, 0.0886, 0.8485], ["O", 0.0113, 0.5022, 0.6658], ["O", 0.5857, 0.5727, 0.7948], ["O", 0.0013, 0.5169, 0.9616], ["O", 0.1588, 0.3336, 0.6677], ["O", 0.6301, 0.6299, 0.7144], ["O", 0.8381, 0.0252, 0.9101], ["Sc", 0.0223, 0.7878, 0.7542], ["O", 0.9414, 0.1905, 0.7296], ["O", 0.5552, 0.0876, 0.9083], ["O", 0.5649, 0.3891, 0.9159], ["O", 0.3309, 0.4614, 0.732], ["O", 0.5165, 0.8293, 0.9094], ["Hf", 0.4921, 0.6711, 0.7437], ["O", 0.9624, 0.0631, 0.8455], ["Hf", 0.9475, 0.3185, 0.6941], ["Hf", 0.2643, 0.4432, 0.8703], ["Sc", 0.6588, 0.0103, 0.9338], ["O", 0.0004, 0.0095, 0.9621], ["O", 0.9923, 0.6345, 0.9076], ["O", 0.8092, 0.659, 0.6678], ["Hf", 0.7674, 0.033, 0.7582], ["O", 0.2017, 0.1745, 0.7225], ["O", 0.9698, 0.1061, 0.7832], ["O", 0.3428, 0.1559, 0.9009], ["Sc", 0.1893, 0.6594, 0.6967], ["Sc", 0.9387, 0.2233, 0.82], ["O", 0.7043, 0.7239, 0.906], ["O", 0.8374, 0.588, 0.7433], ["O", 0.8111, 0.3654, 0.7166], ["Sc", 0.0864, 0.7937, 0.8727], ["O", 0.3879, 0.7609, 0.7235], ["Hf", 0.8124, 0.47, 0.9325], ["Hf", 0.3536, 0.3234, 0.932], ["O", 0.831, 0.1681, 0.6639], ["O", 0.098, 0.416, 0.8423], ["Hf", 0.5055, 0.97, 0.7094], ["Sc", 0.6207, 0.5475, 0.8777], ["Hf", 0.5608, 0.2431, 0.8826], ["Sc", 0.1567, 0.1056, 0.8734], ["Sc", 0.4278, 0.37, 0.8127], ["O", 0.327, 0.6659, 0.6646], ["Sc", 0.4583, 0.8955, 0.8705], ["Sc", 0.3309, 0.3313, 0.6961], ["Hf", 0.6445, 0.2328, 0.8149], ["O", 0.8904, 0.3343, 0.9147], ["Sc", 0.171, 0.597, 0.8098], ["O", 0.3597, 0.0317, 0.7171], ["Hf", 0.6996, 0.4734, 0.7053], ["O", 0.3359, 0.6631, 0.9609], ["O", 0.4999, 0.9981, 0.9637], ["O", 0.2691, 0.8508, 0.899], ["O", 0.676, 0.8914, 0.7213], ["O", 0.8146, 0.2814, 0.8478], ["O", 0.3398, 0.1657, 0.9624], ["O", 0.0901, 0.475, 0.7253], ["O", 0.4179, 0.5061, 0.9046], ["O", 0.8337, 0.6593, 0.9603], ["O", 0.7625, 0.4458, 0.8853], ["Hf", 0.1381, 0.3085, 0.7534], ["O", 0.6833, 0.333, 0.964], ["O", 0.1917, 0.9832, 0.7709], ["O", 0.5036, 0.3379, 0.7195], ["O", 0.2603, 0.275, 0.8454], ["O", 0.5095, 0.0029, 0.6649], ["O", 0.0728, 0.648, 0.7769], ["O", 0.965, 0.8958, 0.7218], ["O", 0.9268, 0.8196, 0.7937], ["O", 0.9976, 0.9067, 0.8944], ["O", 0.7912, 0.4301, 0.7957], ["O", 0.1576, 0.9651, 0.8422], ["O", 0.9886, 0.974, 0.6657], ["O", 0.0411, 0.384, 0.7843], ["Hf", 0.7879, 0.8212, 0.6948], ["Sc", 0.1722, 0.6636, 0.9313], ["O", 0.6676, 0.8334, 0.6621], ["O", 0.1268, 0.7828, 0.7173], ["O", 0.4886, 0.2341, 0.7898], ["O", 0.7727, 0.7074, 0.8489], ["O", 0.6586, 0.3585, 0.6653], ["Sc", 0.9884, 0.2274, 0.9314], ["Hf", 0.5165, 0.7158, 0.8164], ["Hf", 0.9216, 0.4623, 0.7581], ["O", 0.3479, 0.731, 0.8385], ["O", 0.484, 0.4935, 0.9628], ["O", 0.5737, 0.3677, 0.8443], ["O", 0.3088, 0.1617, 0.6658], ["O", 0.1654, 0.266, 0.9027], ["Hf", 0.9618, 0.4576, 0.873], ["O", 0.6764, 0.8375, 0.9619], ["O", 0.8276, 0.1544, 0.9635], ["O", 0.1664, 0.5306, 0.8966], ["Sc", 0.3551, 0.0087, 0.9336], ["Sc", 0.8773, 0.8483, 0.9347], ["Sc", 0.5133, 0.6754, 0.9343], ["O", 0.0278, 0.6281, 0.8435], ["O", 0.1723, 0.8379, 0.6634], ["O", 0.1903, 0.8407, 0.9605], ["O", 0.7453, 0.1367, 0.7961]]}, "definitions": "The barrier for holes is the channel's valence edge less the insulator's, and that for electrons is the insulator's conduction edge less the channel's. By our own rule, the glass's valence edge passes over one filled level for every 20 anions, which in oxides usually puts it 0.2 to 0.7 eV under the highest, and with nitrogen can put it further. Its conduction edge passes over up to as many empty levels that are spread over fewer than ten atoms.", "run_times": ["r²SCAN and HSE06 on the channel's crystal (8 atoms): 8 s on 16 vCPUs (Intel Xeon).", "melt, quench and vibrations of the glass with PET-MAD, 6 runs (99 atoms): 1,914 to 2,050 s each on 4 vCPUs (AMD EPYC).", "r²SCAN relaxation of the glass in the DFT code, 6 runs (99 atoms): 105 to 473 s each on 16 vCPUs (AMD EPYC, Intel Xeon).", "levels of the glass in the DFT code, once with HSE06 and twice with dielectric-dependent PBE0, 6 runs (99 atoms): 345 to 867 s each on 16 vCPUs (AMD EPYC, Intel Xeon).", "melt and quench of the insulator on the channel with PET-MAD, 10 runs (279 atoms): 714 to 1,307 s each on 16 vCPUs (AMD EPYC, Intel Xeon).", "r²SCAN relaxation of the stack in the DFT code, 10 runs (375 atoms): 202 to 486 s each on 16 vCPUs (AMD EPYC)."]}